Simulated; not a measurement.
{"formula": "LiYMo3O8", "space_group": "P3m1", "property": "refractive index and optical absorption", "method": {"name": "r²SCAN+U by independent particles, moved to HSE06's gap, without excitons, local fields, phonons or spin–orbit coupling", "program": "our DFT code", "known_error": "We have no test on magnets, and in our tests on 54 other crystals with direct gaps over 1.2 eV, it missed the refractive index measured below the gap by 3% on average."}, "notes": ["Those differ slightly, which adds to the error of any difference between the runs, and can by itself fail a check.", "In a magnet one shift for all transitions is crude, and those within an ion's own shell, which colour many such crystals, are missing. Its magnetic order, with its orbitals, has less symmetry than the given structure, and so adds to any difference between polarisations. Domains, or warmth, would average that part out.", "The onsets share the error of HSE06's gap. In our one test on a magnet of a 4d or 5d metal HSE06's gap was about 2 eV wider than the measured one, and in 44 magnetic insulators of 3d metals it missed by 0.7 eV on average.", "The remaining notes are on the crystal's structure and ground state.", "In r²SCAN+U, our DFT code puts Mo₂O₃, of which our lists have no measured sample, 0.2 eV per Mo below a mixture of Mo and MoO₂, with the metal at its fitted energy. VASP, whose U acts on other orbitals, puts it 0.1 eV above. So the energy of a reaction in which trivalent Mo changes its valence is unsure by a few tenths of an eV per Mo, which can bear on the energy above the hull.", "The gap in r²SCAN+U may be too narrow, but a U on Mo or W can also open a gap in a crystal that is really a metal.", "r²SCAN+U can choose the wrong magnetic order, or give one to a crystal that really has none."], "caution": "Some of these results are doubtful; see the notes after them.", "values": {"refractive_index_at_long_wavelengths": 2.24, "electronic_permittivity": 5.01, "refractive_index_at_589_nm": 2.41, "refractive_index_at_589_nm_by_polarisation": {"across c": 2.48, "along c": 2.25}, "birefringence_at_long_wavelengths": 0.229, "birefringence_at_589_nm": 0.251, "abbe_number": null, "onset_of_direct_absorption_at_1_per_μm_eV": 2.06, "onset_above_band_gap_eV": 0.52, "onset_of_direct_absorption_at_10_per_μm_eV": 3.8, "direct_absorption_at_589_nm_per_μm": 1.6, "efficiency_of_an_ideal_solar_cell_0.5_μm_thick_by_direct_absorption_percent": 16.3}, "structure": {"cell": {"a": 6.094, "c": 4.976}, "sites": [["Li", "1a", 0, 0, 0], ["Y", "1b", "1/3", "2/3", 0.0587], ["Mo", "3d", 0.829, 0.171, 0.563], ["O", "1a", 0, 0, 0.3525], ["O", "1c", "2/3", "1/3", 0.7939], ["O", "3d", 0.1529, 0.8471, 0.7958], ["O", "3d", 0.5035, 0.4965, 0.3552]], "relaxed_in": "r²SCAN+U (U = 2.7 eV on Mo)", "starting_structure": "a calculated one from the Materials Project"}, "ground_state": {"method": "r²SCAN+U", "program": "our DFT code", "energy_above_hull_meV_per_atom": 83, "magnetic_order": "antiferromagnetic", "kind_of_order_is_decided_in_this_method": false}, "notes_on_the_results": {"notes": ["Every transition is moved up by 0.22 eV, which makes the least direct gap 1.56 eV, as in HSE06. The band gap in HSE06 is 1.54 eV, and without phonons nothing is absorbed between the two.", "The transition across r²SCAN+U's least direct gap is forbidden or nearly so: its Kane energy 2|p|²/m is under 0.01 eV. The first transition at that point whose mean Kane energy is 1 eV or more lies 2.41 eV higher.", "Direct absorption that is under 1 per μm, but can still matter in a thick piece, begins at the least direct gap of 1.56 eV.", "Some polarisation reaches 1 per μm at 1.85 eV, and at 2.10 eV all of them do, a spread of 0.25 eV. In between, the strongest absorption falls back to 0.61 per μm, at 1.93 eV.", "Up to 9 eV, the mean ε₂, smoothed, has peaks of 0.43 at 2.2 eV, 4.6 at 4.3 eV and 3.2 at 5.2 eV.", "Light of 589 nm lies above the direct gap, so the index there is the real part of a complex one, which we haven't tested and which can change fast with the wavelength. The mean index rises by 0.0418 from 656 to 486 nm, for an Abbe number of 33.7, which doesn't count, since the crystal absorbs at or near those wavelengths.", "Sunlight (AM1.5G) offers 27.7 mA/cm² above the band gap of 1.54 eV, of which a film 500 nm thick on a mirror, with no reflection at its front, absorbs 14.5. With only the radiative loss of a perfect absorber with that gap, a film's efficiency would be 16.3%.", "The order of its spins splits polarisations that the given structure makes alike, so the spread of the onsets is unsure, and the birefringence may owe something to that order.", "HSE06 can hold up moments and open a false gap in a compound of a 4d or 5d metal that is really a metal, as many ruthenates and molybdates are.", "The remaining notes are on the crystal's structure and ground state.", "Started from a learned potential's guess instead, DFT relaxes the crystal into another form, with space group P3m1 and 11.54 Å³ per atom, which is 3 meV per atom lower.", "In its magnetic order, a distortion strains the crystal by up to 0.9% and shifts atoms by up to 0.06 Å, which is averaged out in the structure that is given.", "A U works against bonds between atoms of Mo or W, and favours moments in their place: in our tests with r²SCAN, it removed the pairs of MoO₂'s measured structure, and took the real La₂Mo₂O₇ from 9 to 67 meV per atom above the hull. Here such atoms have moments and lie near enough to bond, so those moments, the structure and any gap may be false, and the crystal may seem more stable than it is."]}, "run_times": {"this_property": ["Our DFT code, HSE06 single point with band energies (26 atoms, 24 k-points, bands at 4 k-points, spin-polarised): 2.0 min on 16 vCPUs (AMD EPYC).", "Our DFT code, PBEsol+U single point, 2 runs (26 atoms, 8 k-points, spin-polarised): 12 to 15 s each on 4 vCPUs (AMD EPYC).", "Our DFT code, PBEsol+U search for the lowest filling of the orbitals (26 atoms, 8 k-points, spin-polarised, light settings): 81 s on 4 vCPUs (AMD EPYC).", "Our DFT code, HSE06 single point with band energies (26 atoms, 24 k-points, bands at 4 k-points, spin-polarised): 11 min on 16 vCPUs (AMD EPYC).", "Our DFT code, r²SCAN+U single point with independent-particle optics, 2 runs (26 atoms, 120 k-points, spin-polarised): 3.2 min (1 k-point for the optics, 73 empty bands) and 47 min (112 empty bands) on 16 vCPUs (AMD EPYC).", "Together these used 17 vCPU-hours."]}}